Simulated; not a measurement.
{"formula": "BaTeS3", "space_group": "Pnma", "property": "point defect", "of": {"defect": "N on S's site", "site": ["S", "8d", 0.1232, 0.514, 0.8416]}, "method": {"name": "r²SCAN+rVV10 supercell at one k-point, searched from several starting structures in PBEsol, corrected for its size, and set against HSE06's band edges", "program": "VASP 6.6.1, with our DFT code for the band edges and the permittivity, and pydefect 0.10.1 for the correction", "known_error": "Twenty-four acceptors' levels were 0.26 eV from measured ones on average, and mostly too deep, and localised holes were up to 0.8 eV too deep; formation energies were 0.5 eV off for Schottky and Frenkel pairs, nearly all in halides, and a like calculation of neutral oxygen vacancies was 0.8 eV off."}, "notes": ["Charges from +3 to −1 were calculated, in a supercell of 60 atoms whose images lie 10.2 Å apart. There, at one mean-value k-point, away from Γ, VASP relaxed 19 defect structures with PBEsol, and then, with r²SCAN+rVV10, the best at each charge that the defect held. A relaxation stops, often at its first step in the second functional, once it is predicted to gain under 4 meV more in the first or 8 meV in the second, and that gain is counted. One that runs out of steps may have up to 50 meV left. The size correction (after Kumagai and Oba) uses a static permittivity of 11.0 to 17.4 by axis. Of two sites it is on the one that is lowest at a charge of −1, by 0.25 eV in PBEsol. Its other charges were started only there, and on another site its levels may differ.", "N₂ is taken as no richer than at 1000 K and 1 bar, and all else is at 0 K.", "The remaining notes are on the crystal's structure and ground state.", "The gap in r²SCAN+rVV10 is typically 20 to 30% too narrow, by our tests."], "caution": "Some of these results are doubtful; see the notes after them.", "structure": {"cell": {"a": 7.435, "b": 6.912, "c": 10.981}, "sites": [["Ba", "4c", 0.245, 0.25, 0.0869], ["Te", "4c", 0.4767, 0.25, 0.7552], ["S", "4c", 0.1309, 0.25, 0.5556], ["S", "8d", 0.1232, 0.514, 0.8416]], "relaxed_in": "r²SCAN+rVV10", "starting_structure": "a calculated one from the Materials Project"}, "values": {"host_band_gap_eV": 2.68, "stable_charges": null, "transition_levels": [{"charges": "+3/+2", "above_valence_band_eV": 0.13, "below_conduction_band_eV": 2.55}, {"charges": "+2/+1", "above_valence_band_eV": null, "below_conduction_band_eV": null}, {"charges": "+1/0", "above_valence_band_eV": null, "below_conduction_band_eV": null}, {"charges": "0/-1", "above_valence_band_eV": 1.08, "below_conduction_band_eV": 1.6, "kind": "hole localised at the defect"}], "formation_energy_with_fermi_level_at_valence_band_top_eV": {"+3": 2.0, "+2": 2.13, "+1": null, "0": 3.75, "-1": 4.83}, "formation_energy_with_fermi_level_in_mid_gap_eV": 3.49, "growth_for_these_energies": {"favours_the_defect": "most", "chemical_potentials_from_elements_at_0_K_eV": {"N": -1.03, "S": -0.28}, "in_equilibrium_with": ["N₂ gas at 1000 K and 1 bar", "elemental Te", "solid BaS from the Materials Project"]}, "unpaired_electrons": {"+3": 0, "+2": 1, "0": 1, "-1": 0}}, "ground_state": {"method": "r²SCAN+rVV10", "program": "our DFT code", "energy_above_hull_meV_per_atom": 0, "magnetic_order": "none"}, "notes_on_the_results": {"notes": ["Aligned by the mean electrostatic potential, HSE06's valence-band top lies 0.33 eV below r²SCAN+rVV10's, and its conduction-band bottom 0.25 eV above r²SCAN+rVV10's, whose gap is 2.10 eV with the supercell's settings. These values leave out spin–orbit coupling, which narrows the ground state's gap by 0.03 eV. Unless it is said below, a deep level stays put while those edges move, so its depth changes by that edge's shift.", "The level (+1/0) isn't given: a further electron may well be held like the one before it, but this method can't show how deeply. At the level (0/−1) the hole is localised on and around one S (one with 3 Ba and 2 Te neighbours). Its energy is taken from the orbital that it empties, in the distorted cell with that orbital filled, since r²SCAN would spread it out, and moves with the valence-band top from r²SCAN to HSE06. In our tests holes that spread this far over their neighbours came out 0.2 to 0.3 eV too deep in a cell of the usual size.", "At a charge of −1, it has 2 Te at 1.97 to 2.16 Å and 2 Ba at 3.15 to 3.27 Å, where S had 2 Te at 2.38 to 3.34 Å and 3 Ba at 3.28 to 3.38 Å (of which 1 Ba is now 4.47 Å away), and lies 1.0 Å off the site. At a charge of +2, with one unpaired electron and 81% of the atoms' spin on one N and one S, it has 1 S at 1.64 Å, 2 Te at 2.08 to 3.12 Å and 1 Ba at 2.72 Å, where S had 2 Te at 2.38 to 3.34 Å and 3 Ba at 3.28 to 3.38 Å (of which 2 Ba are now 4.11 to 4.50 Å away), and lies 1.1 Å off the site, and one S atom has moved 1.9 Å towards the defect's site. At a charge of +3, it has 1 S at 1.50 Å and 2 Ba at 2.88 to 2.95 Å, where S had 2 Te at 2.38 to 3.34 Å and 3 Ba at 3.28 to 3.38 Å (of which 1 Ba is now 4.97 Å away and 2 Te are now 3.79 to 4.48 Å away), and lies 1.7 Å off the site, and one S atom has moved 1.2 Å towards the defect's site, and two S have formed a bond of 2.40 Å. At a charge of 0 the defect has the localised hole. 30% of its orbital is on one S, with 21% on one N and 19% on one Te, up to 4.6 Å away. The S's 2 bonds to Te, of 2.85 to 2.93 Å, change by between −0.28 and +0.34 Å, and its 3 bonds to Ba, of 3.18 to 3.42 Å, change by between −0.17 and +0.12 Å. The S moves 0.42 Å relative to those neighbours.", "The following capture's numbers are only for information, and aren't settled, since the carrier is loosely trapped, and in GaN such a one's emission came out 0.8 eV too low. At a charge of 0 the defect can capture an electron from the conduction-band bottom, which frees 1.60 eV. The atoms then move, by 4.7 amu^½ Å in mass-weighted distance, and give 0.54 eV to phonons, so the emission peaks at 1.06 eV. Of that relaxation, 0.17 eV is the correction for the cell's size, mostly for the ions' polarisation beyond it. The motion and its forces are only those within the cell. By the forces that set off that motion, the phonons' mean energy is 34 meV, and so the Huang–Rhys factor is 16. That makes the band 0.32 eV wide at half its height in the cold, and 0.42 eV at 300 K. The two states' parabolas cross 0.52 eV up, which is the classical barrier to capture without light. Any error in HSE06's gap passes into these energies.", "That near the valence-band top, and at so high a charge, (+3/+2) may not lie in the gap at all, given the error of the correction for the cell's size.", "These further numbers aren't settled. A state at a charge of +1 isn't counted, since this method can't put a further, loosely held hole on the same footing as the trapped first one. If it is counted, then by r²SCAN+rVV10's own states, at +3, +2, +1, 0 and −1, without the trapped one, (+2/+1) lies 0.85 eV above the valence-band top, and (+1/−1) lies 0.92 eV above the valence-band top.", "There is only a bound on the energy at a charge of +1, so the levels on either side aren't settled. Whether the perfect crystal traps a hole as deeply isn't known.", "These numbers aren't settled, and are only for information. The charges that came out stable are +3, +2, 0 and −1. With the Fermi level at the valence-band top, the formation energy came out at 4.56 eV or less at a charge of +1. A bound isn't a run's energy, but that of the next charge with a weakly bound carrier added. Counted from the valence-band top, the runs put the level (+2/0) at 0.81 eV.", "The level (+3/+2) lies inside r²SCAN's own valence band, and would leave the gap if it moved with that edge to HSE06's. Only the nearest neighbours are listed, so longer bonds may be left out. HSE06 often makes so wide a gap too narrow, by a few tenths of an eV or, in the widest, by over 2 eV, so levels may lie further from one edge or both than is given, and one just inside the true gap may be missed. The edges' error also passes into the formation energies of charged states, and of those with a shallow or localised carrier."]}, "run_times": {"this_property": ["Our DFT code, r²SCAN single point, 2 runs (20 atoms): 11 s (24 k-points) and 19 s (72 k-points) on 4 vCPUs (AMD EPYC).", "Our DFT code, r²SCAN single point with band energies, 2 runs (20 atoms, 24 k-points): 7 s (bands at 16 k-points) and 10 s (bands at 44 k-points) on 16 vCPUs (AMD EPYC).", "Our DFT code, r²SCAN single point with band energies (20 atoms, 24 k-points, bands at 14 k-points): 16 s on 4 vCPUs (AMD EPYC).", "Our DFT code, HSE06 single point with band energies (20 atoms, 24 k-points, bands at 3 k-points): 2.4 min on 32 vCPUs (AMD EPYC).", "Our DFT code, r²SCAN single point with band energies (20 atoms, 54 k-points, bands at 4 k-points): 27 s on 4 vCPUs (AMD EPYC).", "Our DFT code, r²SCAN DFPT Γ-point phonons, permittivity and Born charges with their ground state (20 atoms, 36 k-points, 75-point k-mesh for the density and further k-points of its own for the field's response): 2.1 min on 16 vCPUs (AMD EPYC).", "Our DFT code, r²SCAN DFPT Γ-point phonons with their ground state (20 atoms, 96 k-points): 2.2 min on 16 vCPUs (AMD EPYC).", "pydefect, finite-size charge corrections, 29 runs: 2 to 4 s each on 4 vCPUs, summing to 69 s.", "Its runs, timed or not, include those on the perfect crystal, and any on an element, but not those behind its hull of competing phases."]}}